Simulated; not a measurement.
{"formula": "Ga3AlP4", "space_group": "P-43m", "property": "a dopant's or impurity's charge states, levels and formation energy", "of": {"defect": "Pt on Ga's site"}, "series": ["Guests on Ga's site in Ga3AlP4 (P-43m)", "Pt on Ga's site in different crystals"], "results": {"r²SCAN": {"method": {"name": "r²SCAN supercell at one k-point, searched from several starting structures in PBEsol, corrected for its size, and set against HSE06's band edges, with the energies of the states that are stable or nearly so from a larger supercell of 96 atoms", "program": "VASP 6.6.1 for the supercells and the alignment of the band edges, and our DFT code for the host's permittivities, gap in HSE06 and competing phases, with our own scripts for the search, the relaxations and the size correction", "known_error": "As it's run here, against 33 measured levels of 4d and 5d metals on a site (21 in Si or Ge), this method was 0.18 eV off on average, or 14% of the gap (35% at worst), and mostly too high, where guessing mid-gap is 26% off. Any that it didn't find in the gap (5) count as at its edge. That passed our mark. The tests of the method as it's run here weren't blind: the calculation, and our rules for which values count, were refined after results on those cases had been seen, though nothing was fitted to them. Formation energies were checked only for 8 interstitial 3d metals in Si, and were 0.43 eV (16%) from measured ones on average, and mostly too low.", "formation_energies": "They are VASP's, all raised by 0.01 eV, which is our DFT code's difference from it on single points at a charge of 0, each with its own elements. That is because VASP's PAW files here are lighter."}, "values": {"host_band_gap_in_HSE06_eV": 2.29, "stable_charges": [2, 1, 0, -1, -2, -3], "transition_levels": [{"charges": "+2/+1", "above_valence_band_eV": 0.05, "below_conduction_band_eV": 2.24}, {"charges": "+1/0", "above_valence_band_eV": 0.6, "below_conduction_band_eV": 1.68}, {"charges": "0/-1", "above_valence_band_eV": 1.17, "below_conduction_band_eV": 1.12}, {"charges": "-1/-2", "above_valence_band_eV": 1.52, "below_conduction_band_eV": 0.76}, {"charges": "-2/-3", "above_valence_band_eV": 2.24, "below_conduction_band_eV": 0.05}], "formation_energy_with_fermi_level_at_valence_band_top_eV": {"+3": 2.66, "+2": 2.07, "+1": 2.12, "0": 2.72, "-1": 3.89, "-2": 5.42, "-3": 7.66}, "formation_energy_with_fermi_level_in_mid_gap_eV": 2.72, "growth_for_these_energies": {"favours_the_defect": "most", "chemical_potentials_from_elements_at_0_K_eV": {"Pt": -1.29, "Ga": -0.5}, "in_equilibrium_with": ["solid GaP from the Materials Project", "solid AlP from the Materials Project", "solid PtP₂ from the Materials Project", "solid Pt₂Al₃ from the Materials Project"]}, "unpaired_electrons": {"+2": 1, "+1": null, "0": null, "-1": null, "-2": 1, "-3": 0}, "capture_of_a_carrier": {"charge_before": -1, "captures": "hole", "zero_phonon_line_eV": 1.17, "relaxation_energy_eV": 0.22, "mean_phonon_energy_meV": 29, "huang_rhys_factor": 7.8, "classical_barrier_to_nonradiative_capture_eV": 1.02, "emission_peak_if_radiative_eV": 0.95, "emission_width_at_300_K_eV": 0.26}}, "bader_charges": {"method": "Bader's partition of r²SCAN's density in our DFT code, on VASP's structures and spins, in units of e. They are usually much smaller than formal charges.", "by_the_cell's_charge": {"+2": {"guest": -0.24, "atom_that_it_replaces": 0.92, "nearest_neighbours": [{"element": "P", "count": 4, "mean_charge": -0.77, "in_the_perfect_crystal": -1.24}]}, "+1": {"guest": -0.24, "atom_that_it_replaces": 0.92, "nearest_neighbours": [{"element": "P", "count": 4, "mean_charge": -0.85, "in_the_perfect_crystal": -1.24}]}, "0": {"guest": -0.23, "atom_that_it_replaces": 0.92, "nearest_neighbours": [{"element": "P", "count": 4, "mean_charge": -0.95, "in_the_perfect_crystal": -1.24}]}, "−1": {"guest": -0.31, "atom_that_it_replaces": 0.92, "nearest_neighbours": [{"element": "P", "count": 4, "mean_charge": -1.02, "in_the_perfect_crystal": -1.24}]}, "−2": {"guest": -0.42, "atom_that_it_replaces": 0.92, "nearest_neighbours": [{"element": "P", "count": 4, "mean_charge": -1.07, "in_the_perfect_crystal": -1.24}]}, "−3": {"guest": -0.55, "atom_that_it_replaces": 0.92, "nearest_neighbours": [{"element": "P", "count": 4, "mean_charge": -1.11, "in_the_perfect_crystal": -1.24}]}}}, "second_code": {"method": "Our DFT code repeated the stable states in r²SCAN as single points on VASP's structures and spins, with its own PAW files and its own energies of the elements. It then searched each for a lower electronic state, with the spin free and the atoms held. The structures, the band edges, any change in a larger supercell and any hydrogen-like estimate are taken from the first calculation, so those aren't checked.", "levels_above_valence_band": {"(+2/+1)": {"VASP_eV": 0.05, "dft_eV": 0.06, "difference_as_percent_of_the_gap": 0.5}, "(+1/0)": {"VASP_eV": 0.6, "dft_eV": 0.61, "difference_as_percent_of_the_gap": 0.3}, "(0/−1)": {"VASP_eV": 1.17, "dft_eV": 1.16, "difference_as_percent_of_the_gap": -0.3}, "(−1/−2)": {"VASP_eV": 1.52, "dft_eV": 1.52, "difference_as_percent_of_the_gap": -0.2}, "(−2/−3)": {"VASP_eV": 2.24, "dft_eV": 2.22, "difference_as_percent_of_the_gap": -0.7}}, "formation_energy_from_the_elements_in_mid_gap": {"VASP_eV": 1.93, "dft_eV": 1.94, "difference_as_percent": 0.3}, "search_by_charge": {"+2": "It found no state more than 0.05 eV lower.", "+1": "It found no state more than 0.05 eV lower.", "0": "It found no state more than 0.05 eV lower.", "−1": "It found no state more than 0.05 eV lower.", "−2": "It found no state more than 0.05 eV lower.", "−3": "It found no state more than 0.05 eV lower."}}, "g0w0": {"method": "Our DFT code ran G₀W₀ from r²SCAN, without spin–orbit coupling, on the host's own cell, with a k-mesh of 3×3×3, and on the defect's closed shells, with the supercell's 48 sites and one k-point. A closed shell's quasiparticle gives the level with the atoms held, and our own code corrects that for the cell's size, taking its charge as a point. VASP's energy of the relaxation that follows is added where an electron leaves, and subtracted where one arrives. A level that takes several electrons at once is the mean of its steps. These levels weren't converged in the cell's size or checked against measurements, and a d or f level can depend strongly on the functional from which G₀W₀ starts.", "host's_gap_eV": 2.5, "levels": {"(+2/+1)": {"r²SCAN's_level_as_percent_of_HSE06's_gap": 2, "doubt": "Our DFT code warned of this quasiparticle, or it mixes several of r²SCAN's orbitals.", "G₀W₀'s_level_above_its_valence_band_eV": 0.14, "as_percent_of_its_gap": 6, "steps": [{"from_charge": 1, "to_charge": 2, "G₀W₀'s_level_with_the_atoms_held_eV": -0.23, "r²SCAN's_relaxation_energy_eV": 0.18, "change_in_a_larger_supercell_eV": 0.19}]}, "(−2/−3)": {"r²SCAN's_level_as_percent_of_HSE06's_gap": 98, "G₀W₀'s_level_above_its_valence_band_eV": 2.41, "as_percent_of_its_gap": 97, "steps": [{"from_charge": -3, "to_charge": -2, "G₀W₀'s_level_with_the_atoms_held_eV": 2.22, "r²SCAN's_relaxation_energy_eV": 0.16, "change_in_a_larger_supercell_eV": 0.03}]}}}}, "HSE06": {"method": {"name": "HSE06 supercell at one k-point, with the atoms relaxed from where r²SCAN left them after a search in PBEsol, and corrected for its size, with r²SCAN's changes of energy in a larger supercell of 96 atoms", "program": "Our DFT code, after the semilocal runs in VASP 6.6.1, with our own scripts for the search, the relaxations and the size correction", "known_error": "As it's run here, against 33 measured levels of 4d and 5d metals on a site (21 in Si or Ge), this method was 0.12 eV off on average, or 10% of the gap (32% at worst), and mostly too high, where guessing mid-gap is 26% off. Any that it didn't find in the gap (6) count as at its edge. That passed our mark. The tests of the method as it's run here weren't blind: the calculation, and our rules for which values count, were refined after results on those cases had been seen, though nothing was fitted to them."}, "values": {"host_band_gap_eV": 2.29, "stable_charges": [1, 0, -1, -2, -3], "transition_levels": [{"charges": "+1/0", "above_valence_band_eV": 0.53, "below_conduction_band_eV": 1.76}, {"charges": "0/-1", "above_valence_band_eV": 1.14, "below_conduction_band_eV": 1.15}, {"charges": "-1/-2", "above_valence_band_eV": 1.5, "below_conduction_band_eV": 0.79}, {"charges": "-2/-3", "above_valence_band_eV": 2.25, "below_conduction_band_eV": 0.03}], "capture_of_a_carrier": {"charge_before": 0, "captures": "electron", "zero_phonon_line_eV": 1.15, "relaxation_energy_eV": 0.21, "mean_phonon_energy_meV": 33, "huang_rhys_factor": 6.3, "classical_barrier_to_nonradiative_capture_eV": 1.04, "emission_peak_if_radiative_eV": 0.94, "emission_width_at_300_K_eV": 0.26}}}, "DD-RSH-CAM": {"method": {"name": "DD-RSH-CAM supercell at one k-point, with the atoms relaxed from where r²SCAN left them after a search in PBEsol, and also from where the other hybrid did, and corrected for its size, with r²SCAN's changes of energy in a larger supercell of 96 atoms", "program": "Our DFT code, after the semilocal runs in VASP 6.6.1, with our own scripts for the search, the relaxations and the size correction", "known_error": "As it's run here, against 31 measured levels of 4d and 5d metals on a site (21 in Si or Ge), this method was 0.17 eV off on average, or 13% of the gap (32% at worst), and mostly too high, where guessing mid-gap is 25% off. Any that it didn't find in the gap (6) count as at its edge. That passed our mark. It gave no value for 2 more. The tests of the method as it's run here weren't blind: the calculation, and our rules for which values count, were refined after results on those cases had been seen, though nothing was fitted to them."}, "values": {"host_band_gap_eV": 2.37, "stable_charges": [1, 0, -1, -2, -3], "transition_levels": [{"charges": "+1/0", "above_valence_band_eV": 0.63, "below_conduction_band_eV": 1.74}, {"charges": "0/-1", "above_valence_band_eV": 1.19, "below_conduction_band_eV": 1.19}, {"charges": "-1/-2", "above_valence_band_eV": 1.59, "below_conduction_band_eV": 0.78}, {"charges": "-2/-3", "above_valence_band_eV": 2.33, "below_conduction_band_eV": 0.04}], "capture_of_a_carrier": {"charge_before": 0, "captures": "electron", "zero_phonon_line_eV": 1.19, "relaxation_energy_eV": 0.22, "mean_phonon_energy_meV": 29, "huang_rhys_factor": 7.7, "classical_barrier_to_nonradiative_capture_eV": 1.06, "emission_peak_if_radiative_eV": 0.97, "emission_width_at_300_K_eV": 0.26}}}}, "agreement": "The functionals r²SCAN, HSE06 and DD-RSH-CAM agree that this defect can turn positive (a donor level) or negative (an acceptor level), but not on its charges: in r²SCAN it is stable at a charge of +2, +1, 0, −1, −2 and −3; in HSE06 and DD-RSH-CAM at +1, 0, −1, −2 and −3. A level counts here however deep it is, and needn't dope the crystal. Of the levels that can be compared, (+1/0) differs most: r²SCAN, HSE06 and DD-RSH-CAM put it 26%, 23% and 27% of the way up their gaps, and differ by 4% of the gap. These results aren't independent: the hybrids start from r²SCAN's structures and spins, or from each other's, and try no other charge, and r²SCAN takes HSE06's band edges. At a charge of 0 their spins differ, with a net moment of 3 μB in r²SCAN, 1 μB in HSE06 and 3 μB in DD-RSH-CAM.", "formation_energy_from_the_elements_in_mid_gap": {"about": "The guest comes from its element at 0 K, and any atom that it replaces returns to its own, so no compound limits their chemical potentials. The Fermi level is in the middle of HSE06's gap, and each method has its own lowest charge there. The elements have r²SCAN's structures and magnetic orders in each method, but for weak moments and moves worth under 0.05 eV, and any change that r²SCAN found in a larger supercell is added in each. Unless it's noted otherwise, the r²SCAN and rev-vdW-DF2 values are VASP's, shifted by our DFT code's difference from it on single points in r²SCAN. The HSE06 value comes from the same code and supercells as its levels, with no dispersion forces. The rev-vdW-DF2 value comes from single points in VASP on r²SCAN's structures and spins, at each charge within 0.5 eV of the lowest in r²SCAN. HSE06's and rev-vdW-DF2's formation energies haven't been checked against measurements. The charge in mid-gap is 0 in r²SCAN, −1 in HSE06, −1 in rev-vdW-DF2. HSE06's value rests on elemental Pt, and a hybrid is poorly suited to a metal with partly filled d bands.", "r²SCAN": {"program": "VASP, shifted towards our DFT code", "charge": 0, "energy_eV": 1.94}, "HSE06": {"program": "our DFT code", "charge": -1, "energy_eV": 1.9, "by_charge_with_fermi_level_at_valence_band_top_eV": {"+1": 1.37, "0": 1.9, "−1": 3.04, "−2": 4.54, "−3": 6.79}}, "rev-vdW-DF2": {"program": "VASP, shifted towards our DFT code", "charge": -1, "energy_eV": 1.93}, "agreement": {"on_the_sign": "they agree", "spread_eV": 0.04, "spread_as_percent_of_the_mean_size": 2}}, "explaining_quantities": {"about": "These are for the first supercell, and the charges that came out stable, except those whose energy is only an estimate. Each functional relaxes from the last one's structure, and stops once it's predicted to gain under 8 meV more (16 in r²SCAN, after its first step), so distances may be a few hundredths of an Å off its own minimum, or still the last one's. One k-point can split bonds that should be equal, by as much as 6% for a soft centre in a narrow gap, and so a splitting of that size doesn't show a real distortion. A guest's move off its site may be false too. Orbitals are Kohn–Sham ones at the supercell's one k-point, which misses the band edges, and count from that functional's own valence-band top with no correction for the cell's charge, so they aren't transition levels. The nearest atoms needn't all be bonded.", "host_band_edges_on_r²SCAN's_structure_with_the_mean_potentials_aligned": {"r²SCAN": {"valence_band_top_eV": 0.0, "conduction_band_bottom_eV": 1.89}, "HSE06": {"valence_band_top_eV": -0.26, "conduction_band_bottom_eV": 2.03}}, "host_static_permittivity_in_r²SCAN_principal_values": [10.9, 10.9, 10.9], "r²SCAN": {"moments_and_shares": "within VASP's atomic spheres", "nearest_atoms_of_the_replaced_atom_Å": {"P": [2.36, 2.36, 2.36, 2.36]}, "by_charge": {"+2": {"nearest_atoms_Å": {"P": [2.32, 2.32, 2.32, 2.33]}, "guest_off_its_site_Å": 0.07, "largest_move_of_a_host_atom_Å": 0.1, "the_cell's_moment_μB": 1, "moment_on_the_guest_μB": 0.24, "highest_filled_orbital": {"eV": -0.29, "percent_on_the_guest": 31}, "lowest_empty_orbital": {"eV": 0.1, "percent_on_the_guest": 37}}, "+1": {"is_settled": false, "nearest_atoms_Å": {"P": [2.31, 2.31, 2.35, 2.35]}, "guest_off_its_site_Å": 0.2, "largest_move_of_a_host_atom_Å": 0.19, "the_cell's_moment_μB": 0, "highest_filled_orbital": {"eV": -0.07, "percent_on_the_guest": 35}, "lowest_empty_orbital": {"eV": 0.32, "percent_on_the_guest": 40}}, "0": {"is_settled": false, "nearest_atoms_Å": {"P": [2.35, 2.36, 2.36, 2.36]}, "guest_off_its_site_Å": 0.0, "largest_move_of_a_host_atom_Å": 0.01, "the_cell's_moment_μB": 3, "moment_on_the_guest_μB": 0.88, "highest_filled_orbital": {"eV": 0.13, "percent_on_the_guest": 39}, "lowest_empty_orbital": {"eV": 0.71, "percent_on_the_guest": 46}}, "-1": {"is_settled": false, "nearest_atoms_Å": {"P": [2.33, 2.33, 2.37, 2.37]}, "guest_off_its_site_Å": 0.17, "largest_move_of_a_host_atom_Å": 0.11, "the_cell's_moment_μB": 2, "moment_on_the_guest_μB": 0.64, "highest_filled_orbital": {"eV": 0.54, "percent_on_the_guest": 44}, "lowest_empty_orbital": {"eV": 1.12, "percent_on_the_guest": 50}}, "-2": {"nearest_atoms_Å": {"P": [2.34, 2.33, 2.34, 2.34]}, "guest_off_its_site_Å": 0.01, "largest_move_of_a_host_atom_Å": 0.1, "the_cell's_moment_μB": 1, "moment_on_the_guest_μB": 0.33, "highest_filled_orbital": {"eV": 0.95, "percent_on_the_guest": 51}, "lowest_empty_orbital": {"eV": 1.39, "percent_on_the_guest": 52}}, "-3": {"nearest_atoms_Å": {"P": [2.32, 2.32, 2.33, 2.33]}, "guest_off_its_site_Å": 0.02, "largest_move_of_a_host_atom_Å": 0.11, "the_cell's_moment_μB": 0, "highest_filled_orbital": {"eV": 1.24, "percent_on_the_guest": 53}, "lowest_empty_orbital": {"eV": 2.28, "percent_on_the_guest": 4}}}}, "HSE06": {"moments_and_shares": "Hirshfeld's and Voronoi's, in our DFT code", "nearest_atoms_of_the_replaced_atom_Å": {"P": [2.36, 2.36, 2.36, 2.36]}, "by_charge": {"+1": {"nearest_atoms_Å": {"P": [2.3, 2.3, 2.34, 2.34]}, "guest_off_its_site_Å": 0.23, "largest_move_of_a_host_atom_Å": 0.21, "the_cell's_moment_μB": 0, "highest_filled_orbital": {"eV": -0.21, "percent_on_the_guest": 18}, "lowest_empty_orbital": {"eV": 0.74, "percent_on_the_guest": 27}}, "0": {"nearest_atoms_Å": {"P": [2.31, 2.31, 2.35, 2.35]}, "guest_off_its_site_Å": 0.2, "largest_move_of_a_host_atom_Å": 0.22, "the_cell's_moment_μB": 1, "moment_on_the_guest_μB": 0.35, "highest_filled_orbital": {"eV": 0.16, "percent_on_the_guest": 23}, "lowest_empty_orbital": {"eV": 1.15, "percent_on_the_guest": 31}}, "-1": {"nearest_atoms_Å": {"P": [2.32, 2.33, 2.36, 2.36]}, "guest_off_its_site_Å": 0.18, "largest_move_of_a_host_atom_Å": 0.12, "the_cell's_moment_μB": 2, "moment_on_the_guest_μB": 0.76, "highest_filled_orbital": {"eV": 0.51, "percent_on_the_guest": 26}, "lowest_empty_orbital": {"eV": 1.6, "percent_on_the_guest": 33}}, "-2": {"no_atom_moved_in_this_functional": true, "nearest_atoms_Å": {"P": [2.33, 2.33, 2.34, 2.34]}, "guest_off_its_site_Å": 0.0, "largest_move_of_a_host_atom_Å": 0.1, "the_cell's_moment_μB": 1, "moment_on_the_guest_μB": 0.4, "highest_filled_orbital": {"eV": 0.91, "percent_on_the_guest": 28}, "lowest_empty_orbital": {"eV": 1.88, "percent_on_the_guest": 33}}, "-3": {"nearest_atoms_Å": {"P": [2.31, 2.31, 2.32, 2.32]}, "guest_off_its_site_Å": 0.01, "largest_move_of_a_host_atom_Å": 0.1, "the_cell's_moment_μB": 0, "highest_filled_orbital": {"eV": 1.21, "percent_on_the_guest": 33}, "lowest_empty_orbital": {"eV": 2.69, "percent_on_the_guest": 1}}}}, "DD-RSH-CAM": {"moments_and_shares": "Hirshfeld's and Voronoi's, in our DFT code", "nearest_atoms_of_the_replaced_atom_Å": {"P": [2.37, 2.37, 2.37, 2.37]}, "by_charge": {"+1": {"nearest_atoms_Å": {"P": [2.3, 2.3, 2.33, 2.33]}, "guest_off_its_site_Å": 0.23, "largest_move_of_a_host_atom_Å": 0.22, "the_cell's_moment_μB": 0, "highest_filled_orbital": {"eV": -0.21, "percent_on_the_guest": 16}, "lowest_empty_orbital": {"eV": 0.91, "percent_on_the_guest": 25}}, "0": {"nearest_atoms_Å": {"P": [2.34, 2.34, 2.34, 2.34]}, "guest_off_its_site_Å": 0.01, "largest_move_of_a_host_atom_Å": 0.03, "the_cell's_moment_μB": 3, "moment_on_the_guest_μB": 1.03, "highest_filled_orbital": {"eV": 0.04, "percent_on_the_guest": 20}, "lowest_empty_orbital": {"eV": 1.32, "percent_on_the_guest": 29}}, "-1": {"nearest_atoms_Å": {"P": [2.32, 2.32, 2.36, 2.36]}, "guest_off_its_site_Å": 0.19, "largest_move_of_a_host_atom_Å": 0.13, "the_cell's_moment_μB": 2, "moment_on_the_guest_μB": 0.77, "highest_filled_orbital": {"eV": 0.49, "percent_on_the_guest": 24}, "lowest_empty_orbital": {"eV": 1.79, "percent_on_the_guest": 32}}, "-2": {"nearest_atoms_Å": {"P": [2.33, 2.33, 2.33, 2.33]}, "guest_off_its_site_Å": 0.01, "largest_move_of_a_host_atom_Å": 0.11, "the_cell's_moment_μB": 1, "moment_on_the_guest_μB": 0.41, "highest_filled_orbital": {"eV": 0.91, "percent_on_the_guest": 26}, "lowest_empty_orbital": {"eV": 2.07, "percent_on_the_guest": 32}}, "-3": {"nearest_atoms_Å": {"P": [2.31, 2.31, 2.32, 2.32]}, "guest_off_its_site_Å": 0.01, "largest_move_of_a_host_atom_Å": 0.1, "the_cell's_moment_μB": 0, "highest_filled_orbital": {"eV": 1.18, "percent_on_the_guest": 31}, "lowest_empty_orbital": {"eV": 2.81, "percent_on_the_guest": 1}}}}}, "structure": {"host": {"relaxed_in": "r²SCAN", "relaxed_by": "our DFT code", "cell": {"a": 5.459}, "sites": [["Ga", "3c", 0, 0.5, 0.5], ["Al", "1a", 0, 0, 0], ["P", "4e", 0.25, 0.25, 0.25]], "starting_structure": "an ordered model of a disordered alloy, made by putting other elements into a structure from the Materials Project or the Crystallography Open Database and relaxing it with the learned potential PET-OMat"}, "defect_in_r²SCAN": {"supercell_vectors_Å": [[-5.459, -5.459, 5.459], [-5.459, 5.459, 5.459], [-5.459, 0.0, -10.919]], "the_16_nearest_atoms_from_the_guest_by_charge_Å": {"+2": [["P", 1.42, -1.22, -1.38], ["P", 1.33, 1.38, 1.32], ["P", -1.34, 1.38, -1.31], ["P", -1.42, -1.21, 1.39], ["Al", 0.04, -2.63, 2.72], ["Al", -0.04, -2.63, -2.72], ["Ga", -2.75, -2.64, -0.04], ["Ga", 2.75, -2.65, 0.05], ["Ga", -2.76, 0.02, -2.74], ["Ga", 2.75, 0.02, 2.74], ["Al", 0.03, 2.79, -2.73], ["Al", -0.04, 2.8, 2.73], ["Ga", 2.74, 2.8, -0.04], ["Ga", -2.75, 2.8, 0.04], ["Ga", 2.79, 0.12, -2.79], ["Ga", -2.79, 0.12, 2.79]], "+1, not settled": [["P", 1.47, -1.04, -1.44], ["P", -1.48, -1.03, 1.45], ["P", -1.31, 1.47, -1.28], ["P", 1.29, 1.47, 1.3], ["Al", -0.01, -2.47, -2.72], ["Al", 0.0, -2.46, 2.73], ["Ga", 2.74, -2.48, 0.02], ["Ga", -2.74, -2.48, 0.0], ["Ga", -2.74, 0.17, -2.72], ["Ga", 2.73, 0.17, 2.74], ["Al", 0.02, 2.89, -2.69], ["Ga", 2.71, 2.89, -0.02], ["Al", -0.04, 2.89, 2.72], ["Ga", -2.72, 2.89, 0.04], ["Ga", 2.82, 0.23, -2.83], ["Ga", -2.83, 0.23, 2.84]], "0, not settled": [["P", 1.36, 1.36, 1.36], ["P", 1.37, -1.36, -1.36], ["P", -1.36, 1.36, -1.36], ["P", -1.36, -1.36, 1.36], ["Al", 0.01, -2.72, 2.72], ["Al", -0.01, -2.72, -2.73], ["Ga", -2.73, 0.0, 2.73], ["Al", 0.0, 2.73, 2.72], ["Ga", -2.73, 2.73, 0.0], ["Ga", 2.74, 0.0, 2.72], ["Ga", -2.73, -2.73, 0.0], ["Ga", -2.73, 0.0, -2.73], ["Al", 0.01, 2.73, -2.73], ["Ga", 2.73, -2.73, 0.0], ["Ga", 2.74, 2.73, -0.01], ["Ga", 2.73, 0.0, -2.73]], "-1, not settled": [["P", 1.44, -1.16, -1.42], ["P", -1.44, -1.15, 1.43], ["P", 1.31, 1.47, 1.33], ["P", -1.33, 1.47, -1.31], ["Al", 0.02, -2.53, -2.71], ["Al", -0.03, -2.52, 2.72], ["Ga", 2.73, -2.54, -0.03], ["Ga", -2.74, -2.53, 0.04], ["Ga", -2.72, 0.18, -2.7], ["Ga", 2.71, 0.18, 2.72], ["Ga", 2.78, 0.15, -2.77], ["Al", -0.01, 2.86, -2.69], ["Ga", 2.7, 2.86, 0.02], ["Ga", -2.78, 0.15, 2.78], ["Al", 0.0, 2.86, 2.7], ["Ga", -2.71, 2.86, -0.01]], "-2": [["P", 1.38, -1.28, -1.38], ["P", -1.39, -1.28, 1.38], ["P", -1.39, 1.28, -1.38], ["P", 1.38, 1.28, 1.39], ["Al", -0.03, 2.67, -2.69], ["Ga", 2.7, 2.67, 0.04], ["Al", 0.03, 2.67, 2.7], ["Ga", -2.7, 2.67, -0.04], ["Al", -0.04, -2.67, 2.71], ["Ga", 2.71, -2.67, -0.05], ["Al", 0.04, -2.67, -2.71], ["Ga", -2.72, -2.67, 0.06], ["Ga", 2.76, -0.04, -2.75], ["Ga", 2.75, 0.04, 2.76], ["Ga", -2.76, 0.04, -2.76], ["Ga", -2.77, -0.04, 2.75]], "-3": [["P", 1.34, -1.34, -1.34], ["P", -1.34, -1.34, 1.34], ["P", 1.34, 1.35, 1.35], ["P", -1.34, 1.35, -1.34], ["Al", -0.04, 2.71, -2.68], ["Ga", 2.69, 2.7, 0.06], ["Ga", -2.7, 0.07, -2.69], ["Ga", 2.71, -0.07, -2.69], ["Al", 0.03, 2.71, 2.69], ["Ga", -2.7, 2.71, -0.05], ["Ga", -2.71, -0.07, 2.69], ["Ga", 2.7, 0.07, 2.7], ["Al", 0.06, -2.71, -2.7], ["Ga", 2.71, -2.71, -0.08], ["Al", -0.06, -2.71, 2.72], ["Ga", -2.71, -2.71, 0.09]]}}}, "notes": {"on all the methods": ["Charges from +3 to −3 were calculated, in a supercell of 48 atoms whose images lie 9.5 Å apart. There, at one mean-value k-point, away from Γ, VASP relaxed 61 defect structures with PBEsol, and then, with r²SCAN, the best at each charge that the defect held. A relaxation stops, often at its first step in the second functional, once it is predicted to gain under 4 meV more in the first or 8 meV in the second (16 after its first step), and that gain is counted. One that runs out of steps may have up to 50 meV left. The size correction (after Kumagai and Oba) uses a static permittivity of 10.9. Of the structures in PBEsol, 32 began from random distortions, at charges of +2, +1, 0, −1, −2 and −3. Where PBEsol left other forms near the best there, the lowest few were relaxed in r²SCAN too. That stage found no clearly lower state that is counted.", "Only the nearest neighbours are listed, so longer bonds may be left out.", "Every value leaves out spin–orbit coupling, which in r²SCAN narrows the host's gap by 0.02 eV (1%). It is strong in the 5d shell of Pt, so any level or spin that involves that shell is less sure.", "The host was relaxed with its symmetry kept. On a coarser k-mesh that both codes took, VASP's gap with the supercell's PAW files differs from our DFT code's in HSE06 by +0.000 eV (+0.0%), and in DD-RSH-CAM by +0.007 eV (+0.3%).", "DD-RSH-CAM's share of exact exchange comes from the electronic permittivity in r²SCAN, and wasn't made self-consistent. Fitted to the screening in the random-phase approximation on r²SCAN's bands, its inverse range is 1.25 Å⁻¹.", "The search can still miss a lower structure. In 91 settled defects of a random sample, twelve further random starting structures at each charge that they held lowered the least energy at some Fermi level by over 0.1 eV in 11, in r²SCAN's first supercell. The median of those falls was 0.4 eV (17% of the gap), and the largest 1.9 eV. Counting unstable charges too, 27 of 424 states fell by over 0.1 eV. This record's values include no such further random structures.", "To scale any error here, 0.1 eV is 4.4% of this crystal's gap in HSE06. The tests and other runs of ours that the methods' notes cite mostly used earlier builds of the programs."], "on r²SCAN": ["Aligned by the mean electrostatic potential, HSE06's valence-band top lies 0.26 eV below r²SCAN's, and its conduction-band bottom 0.14 eV above r²SCAN's, whose gap is 1.89 eV with the supercell's settings. Unless it is said below, a deep level stays put while those edges move, so its depth changes by that edge's shift.", "With r²SCAN, VASP also relaxed the states that are stable or nearly so in a larger supercell, of 96 atoms whose images lie 13.4 Å apart, and corrected them likewise. That changed their energies by −0.55 eV at +2, −0.36 eV at +1, −0.15 eV at 0, +0.02 eV at −1, −0.14 eV at −2, −0.13 eV at −2 with the hole trapped and −0.11 eV at −3. The results include those changes, while the structures and the relaxation that follows a capture are the first cell's. Any other charge takes the change of the nearest one that was repeated without a trapped carrier. Counting from the valence-band top, the first cell alone gave (+1/0) at 0.39 eV; (0/−1) at 1.00 eV; (−1/−2) at 1.69 eV; (−2/−3) at 2.21 eV. A still larger cell might move (+2/+1), (+1/0), (0/−1) and (−1/−2) by up to as much again, either way.", "At a charge of +1, it has 4 P at 2.31 to 2.35 Å, where Ga had 4 P at 2.36 Å. At a charge of 0, with three unpaired electrons and 48% of the atoms' spin on one Pt, it has 4 P at 2.36 Å, where Ga had 4 P at 2.36 Å. At a charge of +2, with one unpaired electron and 39% of the atoms' spin on one Pt, it has 4 P at 2.33 Å, where Ga had 4 P at 2.36 Å. At a charge of −1, with two unpaired electrons and 51% of the atoms' spin on one Pt, it has 4 P at 2.33 to 2.37 Å, where Ga had 4 P at 2.36 Å. At a charge of −2, with one unpaired electron and 54% of the atoms' spin on one Pt, it has 4 P at 2.34 Å, where Ga had 4 P at 2.36 Å.", "These energies put the crystal 3 meV per atom above its competing phases of other formulas, which is within the functional's error, so it is taken as level with them, which narrows the chemical potentials' range or fixes them.", "At a charge of −1 the defect can capture a hole from the valence-band top, which frees 1.17 eV. The atoms then move, by 2.9 amu^½ Å in mass-weighted distance, and give 0.22 eV to phonons, so the emission peaks at 0.95 eV. Of that relaxation, 0.04 eV is the correction for the cell's size, mostly for the ions' polarisation beyond it. The motion and its forces are only those within the cell. By the forces that set off that motion, the phonons' mean energy is 29 meV, and so the Huang–Rhys factor is 7.8. That makes the band 0.19 eV wide at half its height in the cold, and 0.26 eV at 300 K. The two states' parabolas cross 1.0 eV up, which is the classical barrier to capture without light. Any error in HSE06's gap passes into these energies. Stiff modes rule the phonons' mean energy, so the Huang–Rhys factor is a lower bound. This isn't the light of a transition within Pt's own d or f shells, which wasn't calculated. In our tests of an earlier version of this method in GaN, emission peaks were 0.15 to 0.9 eV too low, or 4 to 26% of its gap.", "Where Pt has a partly filled d or f shell, its levels are less sure, since r²SCAN misplaces such a shell. The spin isn't settled, since in the first supercell, with two unpaired electrons the charge of +1 lies only about 0.06 eV higher than with none; and with one unpaired electron the charge of 0 lies only about 0.01 eV higher than with three; and with no unpaired electrons the charge of −1 lies only about 0.02 eV higher than with two. That near the valence-band top, and at so high a charge, (+2/+1) may not lie in the gap at all, given the error of the correction for the cell's size. That near the conduction-band bottom, and at so high a charge, (−2/−3) may not lie in the gap at all, given the error of the correction for the cell's size.", "At a charge of +3, where it isn't stable, the last carriers may be the band's own, which only so small a cell holds near the defect. The level (+2/+1) lies inside r²SCAN's own valence band, and would leave the gap if it moved with that edge to HSE06's. The level (−2/−3) lies inside r²SCAN's own conduction band, and would leave the gap if it moved with that edge to HSE06's. Its structure at a charge of −3 isn't described here, and may differ by bonds that are broken or made.", "The chemical potentials rest on energies at 0 K in r²SCAN, by our DFT code, of the elements, the host and any competing phases, each relaxed within its symmetry and searched for lower magnetic states in small cells. Those phases were picked from lists of known and predicted crystals by earlier calculations and learned potentials' estimates, so one may have been missed. Unmeasured cells that seem to be only the host with a little of the guest weren't counted."], "on HSE06": ["Our DFT code then relaxed the perfect cell and eleven of the defect's structures in HSE06, on the same lattice. The perfect cell's atoms hardly moved. The valence-band top and the gap of 2.29 eV are HSE06's by our DFT code for the crystal's own cell, whose atoms were relaxed likewise, but on a k-mesh and with its symmetry kept. That hardly changed the gap.", "At each structure's end our DFT code searched for a lower electronic state, with the net spin free. The atoms were held in that search, so it can miss a state that is lower only once they have moved. For the states that count it found none more than 0.03 eV lower.", "With r²SCAN, VASP also relaxed the states that are stable or nearly so in a larger supercell, of 96 atoms whose images lie 13.4 Å apart, and corrected them likewise. That changed their energies by −0.55 eV at +2, −0.36 eV at +1, −0.15 eV at 0, +0.02 eV at −1, −0.14 eV at −2 and −0.11 eV at −3. HSE06 wasn't run in that cell, and its energies at those charges are given the same changes. A still larger cell might move a level by up to as much again, either way. Any other charge takes the change of the nearest one that was repeated without a trapped carrier. Where its own hole is spread and not trapped, that state takes the change of the one without it.", "As the Fermi level rises through the gap, the defect's charge goes from +1 to 0, then −1, then −2, then −3. (+1/0) lies 0.53 eV above the valence-band top and 1.76 eV below the conduction-band bottom. (0/−1) lies 1.14 eV above the valence-band top and 1.15 eV below the conduction-band bottom. (−1/−2) lies 1.50 eV above the valence-band top and 0.79 eV below the conduction-band bottom. (−2/−3) lies 2.25 eV above the valence-band top and 0.03 eV below the conduction-band bottom.", "Counting from the valence-band top, the study from r²SCAN's energies, in the same gap, has (+2/+1) at 0.05 eV; (+1/0) at 0.60 eV; (0/−1) at 1.17 eV; (−1/−2) at 1.52 eV; (−2/−3) at 2.24 eV.", "At a charge of +1, it has 4 P at 2.30 to 2.34 Å, where Ga had 4 P at 2.36 Å. At a charge of 0, with one unpaired electron and 35% of the atoms' spin on one Pt, it has 4 P at 2.31 to 2.35 Å, where Ga had 4 P at 2.36 Å. At a charge of −1, with two unpaired electrons and 38% of the atoms' spin on one Pt, it has 4 P at 2.32 to 2.36 Å, where Ga had 4 P at 2.36 Å. At a charge of −2, with one unpaired electron and 39% of the atoms' spin on one Pt, it has 4 P at 2.33 Å, where Ga had 4 P at 2.36 Å. At a charge of −3, it has 4 P at 2.32 Å, where Ga had 4 P at 2.36 Å.", "The defect's own relaxation in HSE06 gained 0.01 eV at +3, 0.01 eV at +2, 0.01 eV at +1, 0.01 eV at 0, 0.00 eV at −1, 0.00 eV at −2 and 0.00 eV at −3.", "At a charge of 0 the defect can capture an electron from the conduction-band bottom, which frees 1.15 eV. The atoms then move, by 2.2 amu^½ Å in mass-weighted distance, and give 0.21 eV to phonons, so the emission peaks at 0.94 eV. Of that relaxation, 0.04 eV is the correction for the cell's size, mostly for the ions' polarisation beyond it. The motion and its forces are only those within the cell. By the forces that set off that motion, the phonons' mean energy is 33 meV, and so the Huang–Rhys factor is 6.3. That makes the band 0.20 eV wide at half its height in the cold, and 0.26 eV at 300 K. The two states' parabolas cross 1.0 eV up, which is the classical barrier to capture without light. Any error in HSE06's gap passes into these energies. Stiff modes rule the phonons' mean energy, so the Huang–Rhys factor is a lower bound. This isn't the light of a transition within Pt's own d or f shells, which wasn't calculated. This hybrid's light, as it's calculated here, wasn't checked against measurement.", "Where Pt has a partly filled d or f shell, its levels are less sure, since its starting structures and spins come from semilocal functionals, and a hybrid too can misplace such a shell. That near the conduction-band bottom, and at so high a charge, (−2/−3) may not lie in the gap at all, given the error of the correction for the cell's size."], "on DD-RSH-CAM": ["Our DFT code then relaxed the perfect cell and twelve of the defect's structures in DD-RSH-CAM, on the same lattice. The perfect cell's atoms moved by up to 0.01 Å, which gained 0.01 eV, and the defect's structures were given the same moves beforehand. The valence-band top and the gap of 2.38 eV are DD-RSH-CAM's by our DFT code for the crystal's own cell, whose atoms were relaxed likewise, but on a k-mesh and with its symmetry kept. That widened the gap by 0.01 eV. DD-RSH-CAM's share of exact exchange falls from 100% at short range to 11% at long range, which is the inverse of the crystal's electronic permittivity, and is half way between at 0.4 Å.", "At each structure's end our DFT code searched for a lower electronic state, with the net spin free. The atoms were held in that search, so it can miss a state that is lower only once they have moved. For the states that count it found none more than 0.03 eV lower.", "At a charge of 0 the defect was also relaxed from the structure and spin that it has in HSE06, which gave no clearly lower state that it holds tightly.", "With r²SCAN, VASP also relaxed the states that are stable or nearly so in a larger supercell, of 96 atoms whose images lie 13.4 Å apart, and corrected them likewise. That changed their energies by −0.55 eV at +2, −0.36 eV at +1, −0.15 eV at 0, +0.02 eV at −1, −0.14 eV at −2 and −0.11 eV at −3. DD-RSH-CAM wasn't run in that cell, and its energies at those charges are given the same changes. A still larger cell might move a level by up to as much again, either way. Any other charge takes the change of the nearest one that was repeated without a trapped carrier. Where its own hole is spread and not trapped, that state takes the change of the one without it.", "As the Fermi level rises through the gap, the defect's charge goes from +1 to 0, then −1, then −2, then −3. (+1/0) lies 0.63 eV above the valence-band top and 1.74 eV below the conduction-band bottom. (0/−1) lies 1.19 eV above the valence-band top and 1.19 eV below the conduction-band bottom. (−1/−2) lies 1.59 eV above the valence-band top and 0.78 eV below the conduction-band bottom. (−2/−3) lies 2.33 eV above the valence-band top and 0.04 eV below the conduction-band bottom.", "Counting from the valence-band top, the study from r²SCAN's energies, in HSE06's gap of 2.3 eV, has (+2/+1) at 0.05 eV; (+1/0) at 0.60 eV; (0/−1) at 1.17 eV; (−1/−2) at 1.52 eV; (−2/−3) at 2.24 eV. That puts (+2/+1) 2.24 eV, (+1/0) 1.68 eV, (0/−1) 1.12 eV, (−1/−2) 0.76 eV and (−2/−3) 0.05 eV below HSE06's conduction-band bottom.", "At a charge of +1, it has 4 P at 2.30 to 2.33 Å, where Ga had 4 P at 2.37 Å. At a charge of 0, with three unpaired electrons and 34% of the atoms' spin on one Pt, it has 4 P at 2.34 Å, where Ga had 4 P at 2.37 Å. At a charge of −1, with two unpaired electrons and 39% of the atoms' spin on one Pt, it has 4 P at 2.32 to 2.36 Å, where Ga had 4 P at 2.37 Å. At a charge of −2, with one unpaired electron and 40% of the atoms' spin on one Pt, it has 4 P at 2.33 Å, where Ga had 4 P at 2.37 Å. At a charge of −3, it has 4 P at 2.31 Å, where Ga had 4 P at 2.37 Å.", "The defect's own relaxation in DD-RSH-CAM gained 0.01 eV at +3, 0.01 eV at +2, 0.03 eV at +1, 0.01 eV at 0, 0.01 eV at −1, 0.01 eV at −2 and 0.01 eV at −3.", "At a charge of 0 the defect can capture an electron from the conduction-band bottom, which frees 1.19 eV. The atoms then move, by 3.3 amu^½ Å in mass-weighted distance, and give 0.22 eV to phonons, so the emission peaks at 0.97 eV. Of that relaxation, 0.04 eV is the correction for the cell's size, mostly for the ions' polarisation beyond it. The motion and its forces are only those within the cell. By the forces that set off that motion, the phonons' mean energy is 29 meV, and so the Huang–Rhys factor is 7.7. That makes the band 0.19 eV wide at half its height in the cold, and 0.26 eV at 300 K. The two states' parabolas cross 1.1 eV up, which is the classical barrier to capture without light. Any error in DD-RSH-CAM's gap passes into these energies. Stiff modes rule the phonons' mean energy, so the Huang–Rhys factor is a lower bound. This isn't the light of a transition within Pt's own d or f shells, which wasn't calculated. This hybrid's light, as it's calculated here, wasn't checked against measurement.", "Where Pt has a partly filled d or f shell, its levels are less sure, since its starting structures and spins come from semilocal functionals, and a hybrid too can misplace such a shell. That near the conduction-band bottom, and at so high a charge, (−2/−3) may not lie in the gap at all, given the error of the correction for the cell's size."]}, "run_times": ["HSE06 single point, with a search for lower states, in our DFT code, 2 runs (48 atoms): 89 to 136 s each on 8 vCPUs (AMD EPYC, Intel Xeon).", "HSE06 relaxation, with a search for lower states, in our DFT code, 12 runs (48 atoms): 38 to 449 s each on 8 vCPUs (AMD EPYC, Intel Xeon).", "HSE06 band edges of the host in our DFT code, 2 runs (8 atoms): 6 to 7 s each on 16 vCPUs (AMD EPYC, Intel Xeon).", "HSE06 relaxation of the host's own cell in our DFT code (8 atoms): 9 s on 8 vCPUs (AMD EPYC).", "DD-RSH-CAM single point, with a search for lower states, in our DFT code, 2 runs (48 atoms): 272 to 386 s each on 8 vCPUs (AMD EPYC, Intel Xeon).", "DD-RSH-CAM relaxation, with a search for lower states, in our DFT code, 14 runs (48 atoms): 174 to 1,112 s each on 8 vCPUs (AMD EPYC, Intel Xeon).", "DD-RSH-CAM band edges of the host in our DFT code, 2 runs (8 atoms): 9 s each on 16 vCPUs (AMD EPYC).", "DD-RSH-CAM relaxation of the host's own cell in our DFT code (8 atoms): 35 s on 8 vCPUs (Intel Xeon).", "HSE06 single point of a reference in our DFT code, 2 runs (1 to 4 atoms): 9 to 31 s each on 8 vCPUs (AMD EPYC).", "r²SCAN single point, with a search for lower states, in our DFT code, 7 runs (48 atoms): 51 to 214 s each on 8 vCPUs (AMD EPYC, Intel Xeon).", "r²SCAN single point of a reference in our DFT code, 2 runs (1 to 4 atoms): 3 to 5 s each on 8 vCPUs (AMD EPYC).", "G₀W₀ of the host in our DFT code (8 atoms): 22 s on 16 vCPUs (Intel Xeon).", "G₀W₀ of a doped supercell in our DFT code, 2 runs (48 atoms): 37 to 62 s each on 16 vCPUs (AMD EPYC)."]}